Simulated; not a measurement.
{"formula": "LaTe3", "space_group": "Cmcm", "property": "relaxed structure and ground state", "method": {"name": "BLYP", "program": "dft", "in_general": "The crystal is relaxed with density functional theory in a plane-wave PAW code, using BLYP, a GGA functional, with spin. DFT starts from a learned potential's guess (PET-MAD or PET-OMat) where that lies near the starting structure, and from the starting structure too where the guess goes far. A few collinear magnetic orders are tried wherever a moment survives, and the relaxation keeps the starting symmetry unless such an order lowers it. All this is at 0 K, for perfectly ordered crystals, without zero-point energy, spin–orbit coupling, a Hubbard U or long-range dispersion forces."}, "caution": "Some of these results are doubtful; see the notes after them.", "values": {"volume_Å3_per_atom": 51.21, "density_g_per_cm3": 4.23, "formation_energy_eV_per_atom": -1.057, "band_gap_eV": 0.0, "magnetic_order": "none"}, "structure": {"cell": {"a": 4.545, "b": 39.731, "c": 4.537}, "sites": [["La", "4c", 0, 0.1947, 0.25], ["Te", "4c", 0, 0.2815, 0.25], ["Te", "4c", 0, 0.6267, 0.25], ["Te", "4c", 0, 0.8736, 0.25]], "relaxed_in": "BLYP", "starting_structure": "a calculated one from the Materials Project", "before_relaxation": {"space_group": "Cmcm", "cell": {"a": 4.428, "b": 27.172, "c": 4.431}, "sites": [["La", "4c", 0, 0.1705, 0.25], ["Te", "4c", 0, 0.295, 0.25], ["Te", "4c", 0, 0.5734, 0.25], ["Te", "4c", 0, 0.9265, 0.25]]}}, "notes_on_the_results": {"notes": ["Relaxed LaTe₃: space group Cmcm, 8 atoms in the primitive cell, 51.21 Å³ per atom, 4.23 g/cm³", "Neighbours: La has 9 Te at 3.35 to 3.54 Å. Te1 has 5 La (4 at 3.35 and 1 at 3.45 Å). Te2 has 4 Te at 3.21 Å and 2 La at 3.53 Å. Te3 has 4 Te at 3.21 Å and 2 La at 3.54 Å.", "The strongest bonds, judged by their lengths, form layers.", "DFT ends in this structure from a learned potential's guess, which lay near the starting structure.", "Formation energy: −1.057 eV per atom, from double hcp La (space group P6_3/mmc) and trigonal Te (space group P3_121).", "Magnetism: no moments. No lower state came from starting with parallel spins.", "Band gap (BLYP): none, so it is a metal. The density of states at the Fermi level, averaged over about 0.1 eV, is 0.24 per eV per atom."], "on_the_method": {"caveats": ["Its layers, chains or molecules are all but unbound in this functional, so its volume probably depends on where the relaxation stopped."]}}, "run_times": {"this_calculation": ["BLYP single point, 4 runs (8 atoms): from 8 s (120 k-points, cell with vacuum, light settings) to 12 s (120 k-points, spin-polarised, cell with vacuum, light settings) on 4 vCPUs (AMD EPYC), summing to 40 s.", "BLYP relaxation (8 atoms, 144 k-points, 26 steps): 2.4 min on 4 vCPUs (AMD EPYC).", "BLYP relaxation, 2 runs (8 atoms, cell with vacuum): 25 s (140 k-points, 15 steps) and 88 s (432 k-points, 14 steps) on 16 vCPUs (AMD EPYC).", "BLYP single point with band energies (8 atoms, 108 k-points, bands at 127 k-points): 16 s on 16 vCPUs (AMD EPYC).", "Together these used 47 vCPU-minutes."]}}